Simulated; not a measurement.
{"formula": "Ca8Sn2Ge", "space_group": "C2/m", "property": "orbital make-up of the electronic states", "method": {"name": "r²SCAN, with Löwdin's projections of the states", "program": "our DFT code", "known_error": "In our tests on 61 crystals, our DFT code and VASP agreed within 0.05 eV on a centre and 1 point on a share nine times in ten, but another choice of orbitals often changes a share by 10 to 60% of itself, and typically moves a centre by 0.1 eV, or by 0.3 for an early metal's d and 0.7 for a metal's p."}, "notes": ["Our DFT code projects the states on free atoms' orbitals, made orthogonal by Löwdin's method, and our own script averages over energy, so counts and shares are approximate.", "A shell's centre is the mean energy of the middle 80% of its filled states, over all its element's atoms, and its marks are the means around their 10% and 90% points. Its count includes its share of the bonds, so a formally empty shell has one too.", "Energies are from the Fermi level, and states are counted down to −17 eV. A shell may have gaps between its marks, so its centre is a mean and needn't be a level. Weight in a distant band can pull a mark far out, and the centre too.", "Densities of states are of both spins, and are converged to about 5%, except beside narrow peaks and in dips. Those at the Fermi level are averaged over about 0.1 eV, so beside a steep edge they take in its tail.", "The rest of the states lies in shells that aren't named, such as most elements' outer s, or in no orbital, as between the atoms. Most metals' empty p shells aren't projected on, so their neighbours' counts and shares take in part of that weight.", "The empty d shell of Ca is projected on for the shares, and not for the counts.", "The d shell of Ca is wide enough to take in part of the neighbours' states, so its weight at the Fermi level can be too high.", "These states are calculated without spin–orbit coupling, which would split Sn 5p."], "caution": "The crystal's structure or ground state is in some doubt; see the notes after the results.", "structure": {"cell": {"a": 20.432, "b": 5.162, "c": 7.039, "beta": 105.85}, "sites": [["Ca", "4i", 0.092, 0, 0.4361], ["Ca", "4i", 0.1532, 0, 0.9786], ["Ca", "4i", 0.2769, 0, 0.6858], ["Ca", "4i", 0.4705, 0, 0.2034], ["Sn", "4i", 0.3201, 0, 0.2731], ["Ge", "2a", 0, 0, 0]], "relaxed_in": "r²SCAN", "starting_structure": "a calculated one from the Alexandria database"}, "values": {"filled_shells": {"Sn 5s": {"electrons_per_atom": 1.7, "centre_eV": -7.35, "lower_mark_eV": -7.7, "upper_mark_eV": -5.5}, "Sn 5p": {"electrons_per_atom": 4.4, "centre_eV": -1.91, "lower_mark_eV": -3.1, "upper_mark_eV": -1.1}, "Ge 4s": {"electrons_per_atom": 1.8, "centre_eV": -8.19, "lower_mark_eV": -8.3, "upper_mark_eV": -6.1}, "Ge 4p": {"electrons_per_atom": 4.3, "centre_eV": -1.86, "lower_mark_eV": -2.9, "upper_mark_eV": -1.1}}, "states_at_the_fermi_level_per_eV_per_atom": 0.51, "mean_states_per_eV_per_atom_in_ranges_from_the_fermi_level": {"−1.5 to 0 eV": 0.49, "−0.3 to 0 eV": 0.49, "0 to 0.3 eV": 0.51, "0 to 1.5 eV": 0.82}, "shares_at_the_fermi_level_percent": {"Ca 3d": 66, "Sn 5p": 8, "Ge 4p": 4, "Sn 5s": 1, "the rest": 21}, "states_at_the_fermi_level_per_eV_per_atom_of_its_element": {"Ca 3d": 0.46, "Sn 5s": 0.016, "Sn 5p": 0.22, "Ge 4s": 0.015, "Ge 4p": 0.24}}, "ground_state": {"method": "r²SCAN", "program": "our DFT code", "energy_above_hull_meV_per_atom": 93, "magnetic_order": "ferromagnetic", "kind_of_order_is_decided_in_this_method": false}, "notes_on_the_results": {"notes": ["Within 1.5 eV of the Fermi level the density of states, per eV and atom and averaged over about 0.1 eV, is highest (1.63) at −1.45 eV. It stays above half of that from −1.73 to −1.27 eV, which reaches beyond those 1.5 eV. Within 1.5 eV of the Fermi level it is lowest (0.091) at −1.00 eV.", "The remaining notes are on the crystal's structure and ground state.", "The magnetic order is undecided, since a rougher run with opposed spins, which are slight within the atomic spheres, ended near or below parallel spins and wasn't followed up. DFT often gives a metal weak moments that the real one lacks, so this one's may not be real."]}, "run_times": {"this_property": ["Our DFT code, r²SCAN single point with density of states, 2 runs (11 atoms, 294 k-points, 1,690-point k-mesh for the density of states, spin-polarised): 2.4 to 3.3 min each on 16 vCPUs (AMD EPYC).", "Of these, the runs added for the analysis of the shells (methods run: r²SCAN) used 53 vCPU-minutes.", "Of these, the runs added for the analysis of the Fermi level (methods run: r²SCAN) used 39 vCPU-minutes.", "A calculation may also rest on runs that weren't added for it."]}}